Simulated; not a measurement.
{"formula": "FeSe", "space_group": "Cmme", "property": "sound speeds, the Debye temperature, and rough estimates of the thermal conductivity", "method": {"name": "Christoffel's equation for sound, starting from the crystal as relaxed in LAK", "program": "VASP 6.6.1", "run_in": "LAK", "by_quantity": ["Debye temperature, longitudinal speed of sound, transverse speed of sound: LAK, from the elastic constants"], "in_general": "The elastic constants, from strained cells in the ground state's own method, give the speeds and the Debye temperature. Cahill's model gives the conductivity of a glass, and Slack's formula a rough one for the crystal, with no scattering calculated and the anharmonicity guessed from Poisson's ratio. In our test on 51 measured crystals, with r²SCAN's elastic constants, Slack's was typically off by a factor of 2.6, either way. The ground state's own program gives the stresses. Our own scripts fit the elastic constants to them, and apply the published formulas.", "caveats": ["LAK has no long-range dispersion forces, so any speed that rests on contacts between neutral layers, chains or molecules is unsure."]}, "notes": ["LAK has no long-range dispersion forces, so any speed that rests on contacts between neutral layers, chains or molecules is unsure."], "structure": {"cell": {"a": 5.542, "b": 5.884, "c": 5.773}, "sites": [["Fe", "4a", 0.25, 0, 0], ["Se", "4g", 0, 0.25, 0.2477]], "relaxed_in": "LAK", "starting_structure": "a measured one from the Crystallography Open Database"}, "values": {"longitudinal_sound_speed_of_a_polycrystal_in_km/s": 3.06, "shear_sound_speed_of_a_polycrystal_in_km/s": 1.79, "Debye_mean_of_the_sound_speeds_in_km/s": 1.85, "highest_sound_speed_in_any_direction_in_km/s": 4.09, "lowest_sound_speed_in_any_direction_in_km/s": 1.25, "acoustic_impedance_of_a_polycrystal_in_MRayl": 14.5, "Debye_temperature_from_the_elastic_constants_in_K": 192, "least_lattice_thermal_conductivity_at_300_K_by_Cahill's_model_in_W/(m_K)": 0.44, "lattice_thermal_conductivity_at_300_K_by_Slack's_formula_in_W/(m_K)": 2.8}, "notes_on_the_results": {"notes": ["Sound, from the elastic constants by VASP's LAK: in a polycrystal 3.06 km/s lengthwise and 1.79 in shear, from a bulk modulus of 24.0 GPa, a shear modulus of 15.3 GPa and a density of 4.76 g/cm³. Its acoustic impedance is 14.5 MRayl.", "The three waves' speeds in km/s are 4.09, 2.30 and 1.35 along a; 4.08, 2.30 and 1.25 along b; 2.25, 1.35 and 1.25 along c. Over all directions they range from 1.25 to 4.09.", "Debye temperature: 192 K, from a mean speed of 1.85 km/s, which is over the single crystal's directions and weights the slowest waves most.", "Cahill's model gives 0.44 W/(m K) at 300 K for the conductivity that its lattice would have as a glass, which is roughly the least that it could have.", "Slack's formula gives 2.8 W/(m K) at 300 K, for 4 atoms in the primitive cell and a Grüneisen parameter of 1.44, which is only guessed from Poisson's ratio, 0.24. No scattering of phonons was calculated."]}, "run_times": {"this_calculation": ["The learned potential PET-OMat, finite-difference Hessian to precondition DFT's relaxation, 7 runs (8 atoms): 9 to 10 s each on 4 vCPUs (Intel Xeon), summing to 65 s.", "VASP, LAK relaxation in a fixed cell for the elastic constants, 6 runs (8 atoms, 300 k-points, spin-polarised): from 23 min to 34 min (both of those: 6 steps) on 32 vCPUs, summing to 2.9 h.", "VASP, LAK relaxation in a fixed cell for the elastic constants (8 atoms, 300 k-points, spin-polarised, 2 steps): 9.3 min on 16 vCPUs (AMD EPYC).", "Together these used 94 vCPU-hours."]}}